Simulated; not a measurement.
{"formula": "Cu2RhSe2S", "space_group": "C2/m", "property": "relaxed structure and formation energy", "method": {"name": "r²SCAN", "program": "dft", "known_error": "On compounds other than oxides and halides in our tests, it missed measured formation enthalpies by 0.06 eV per atom and volumes by 1.6% on average. Its competing phases and elements may have used any of our builds. Put on one zero, their energies agreed within 0.13 meV per atom in nine of ten, but about one magnetic run in fifty ended in another state."}, "notes": ["A learned potential took the relaxation's first steps, and DFT finished it. No distortion of lower symmetry was looked for, except any that an order of spins or orbitals brings, so the crystal may be unstable against one.", "The hull is built from a list of measured and predicted phases of these elements, in the same method. Most of those were relaxed by a learned potential and then loosely by DFT, which in a few left the potential's cell as it was.", "In our tests the cohesive energies of 22 transition metals missed by 0.4 eV per atom on average, and a compound carries its elements' errors in proportion.", "The states at the Fermi level are averaged over about 0.1 eV.", "A label such as Cu1 counts that element's sites, in the structure's order.", "The formation energy is relative to fcc Cu, fcc Rh, trigonal Se and orthorhombic S₈.", "Our list of phases has no other structure of this formula, so none was compared."], "values": {"formation_energy_eV_per_atom": -0.286, "energy_above_hull_meV_per_atom": 107, "cohesive_energy_eV_per_atom": 3.83, "band_gap_eV": 0.0, "states_at_fermi_level_per_eV_per_atom": 0.51, "unenhanced_sommerfeld_coefficient_mJ_per_K2_per_mol_of_atoms": 1.2, "density_g_per_cm3": 6.35, "volume_Å3_per_atom": 18.31, "magnetic_order": "none", "dimensions_of_bonding": 3, "is_polar": false, "nearest_neighbours_Å": {"Cu–S": 2.28, "Cu–Se": 2.35, "Rh–S": 2.37}, "neighbours": {"Cu1": "2 S at 2.28 and 2.30 Å, 2 Se at 2.35 Å and 1 Cu at 2.50 Å [CuS₂Se₂ tetrahedron, angles 102 to 116°]", "Cu2": "4 Se (1 at 2.35, 1 at 2.39 and 2 at 2.60 Å), 2 Cu at 2.51 Å and 1 Rh at 2.77 Å [CuSe₄, with angles of 89, 98, 120 and 125°]", "Rh": "2 S at 2.37 Å, 4 Se (1 at 2.56, 1 at 2.58 and 2 at 2.59 Å) and 1 Cu at 2.77 Å [RhS₂Se₄ octahedron, angles 81 to 101°]", "Se1": "3 Cu (1 at 2.39 and 2 at 2.60 Å) and 3 Rh (1 at 2.56 and 2 at 2.59 Å)", "Se2": "3 Cu at 2.35 Å and 1 Rh at 2.58 Å", "S": "2 Cu at 2.28 and 2.30 Å and 2 Rh at 2.37 Å"}, "shortest_distances_of_other_pairs_Å": {"Rh–Rh": 3.65}, "lowest_mixture_of_other_formulas": [{"formula": "CuRh2Se4", "space_group": "Fd-3m", "share_of_atoms": 0.583, "formation_energy_eV_per_atom": -0.483, "structure_is_from": "the Materials Project"}, {"formula": "Cu3S2", "space_group": "P-42_1m", "share_of_atoms": 0.417, "formation_energy_eV_per_atom": -0.267, "structure_is_by_analogy": true}], "energy_above_that_mixture_meV_per_atom": 107}, "structure": {"cell": {"a": 18.042, "b": 3.65, "c": 6.683, "beta": 93.07}, "sites": [["Cu", "4i", 0.0292, 0, 0.174], ["Cu", "4i", 0.2956, 0, 0.5441], ["Rh", "4i", 0.3428, 0, 0.9457], ["Se", "4i", 0.2445, 0, 0.2073], ["Se", "4i", 0.4229, 0, 0.6377], ["S", "4i", 0.0961, 0, 0.8899]], "relaxed_in": "r²SCAN", "before_relaxation": {"source": "a calculated one from the Open Quantum Materials Database", "space_group": "C2/m", "cell": {"a": 18.11, "b": 3.686, "c": 6.727, "beta": 93.32}, "sites": [["Cu", "4i", 0.0305, 0, 0.1717], ["Cu", "4i", 0.2955, 0, 0.5457], ["Rh", "4i", 0.3435, 0, 0.9458], ["Se", "4i", 0.2443, 0, 0.204], ["Se", "4i", 0.4232, 0, 0.6366], ["S", "4i", 0.0961, 0, 0.888]]}}, "notes_on_the_results": {"notes": ["Through its 2 Se and 2 S, Cu1 shares edges with 1 Cu and 2 Rh, and corners with 4 Cu (Cu–Se–Cu 102 to 118°) and 2 Rh. Through its 4 Se, Cu2 shares a face with 1 Rh, edges with 2 Cu, and corners with 4 Cu (Cu–Se–Cu 89 to 118°) and 7 Rh. Through its 4 Se and 2 S, Rh shares a face with 1 Cu, edges with 2 Cu and 4 Rh, and corners with 9 Cu.", "No lower state came from starting with parallel or opposed spins."]}, "run_times": {"relaxation_and_ground_state": ["The learned potential PET-MAD, first guess at the structure, which DFT may not use (12 atoms): 16 s on 4 vCPUs (AMD EPYC).", "r²SCAN single point, 3 runs (12 atoms): from 15 s (160 k-points, light settings) to 26 s (48 k-points, spin-polarised) on 4 vCPUs (Intel Xeon), summing to 61 s.", "r²SCAN single point, 9 runs: from 16 s (12 atoms, 144 k-points, spin-polarised, light settings) to 93 s (24 atoms, 72 k-points, spin-polarised, light settings) on 16 vCPUs, summing to 5.7 min.", "r²SCAN relaxation (12 atoms, 160 k-points, 7 steps): 10 s on 16 vCPUs (AMD EPYC).", "r²SCAN single point with band energies (12 atoms, 225 k-points, bands at 294 k-points): 12 s on 16 vCPUs (AMD EPYC).", "Together these used 1.7 vCPU-hours."]}}